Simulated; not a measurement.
{"material": "amorphous Zn₀.₆Al₀.₄O₁.₂ on GaN", "family": "amorphous insulators on GaN and silicon carbide", "design": {"channel": "GaN", "host": "Zn", "guest": "Al", "share": 0.4, "nitrogen": 0}, "what": "one periodic stack of amorphous Zn₀.₆Al₀.₄O₁.₂ and GaN(0001), with two interfaces", "formula": "Al26Ga120Zn39H18N120O87", "method": "Quenched from the melt with the learned potential PET-MAD, and partly relaxed in r²SCAN with the channel's inner planes held. The barriers use this stack's line-up, HSE06 edges for the channel, and dielectric-dependent PBE0 edges for the vibrating glass. The channel is two mirrored halves, whose backs are capped with hydrogen and face each other across a gap.", "check_against_measurements": {"summary": "Barriers for holes were compared with 18 photoemission values from three groups, mostly of simple oxides on GaN. A change of insulator within one group's values was 0.63 eV off, against 1.03 eV for predicting no change, but among the metal oxides alone it was hardly better than predicting no change. Barriers for electrons failed the same check (1.6 eV off, no better than no change), and oxynitrides, the interface's own dipole and the other properties are unchecked.", "properties": {"barrier for holes": {"bar": "missed, with an error in a change of 0.63 eV, where 0.5 was allowed and predicting no change gives 1.03", "least_change_taken_as_resolved": "0.65 eV"}}, "failed": {"barrier for electrons": "an error in a change of 1.63 eV, against a bar of 0.50 and 1.60 for predicting no change"}}, "known_limit": "Against 12 measured cases on GaN and SiC, ten of this method's conduction edges were within about 0.8 eV, as often high as low. MgO's was about 3 eV too low, and that of an oxide of Al and Ti 1.5 eV too high. So a change in the barrier for electrons between insulators was no better than predicting none.", "caveats": ["By our own rule, a cell is partly crystallised if its cations' strongest Bragg peak is over half a perfect crystal's. Glassy ones have 0.15 to 0.4 of it, and some lie between.", "The hybrid's gaps of these glasses can miss those of real films by about 2 eV either way. Silica's is 9.9 eV against a measured 8.9 (Afanas'ev and Stesmans, 2000), and MgO's barriers on GaN are 2.3 eV for holes and 0.1 for electrons, against a measured 1.2 and 2.8 (Supardan and colleagues, 2019)."], "against_photoemission": "This very pair wasn't compared. In the check's ZnO on GaN, the barrier for holes is 0.71 eV below one group's measured value. This design may miss by another amount.", "quench_ps": 13.8, "partly_crystallised": false, "strongest_bragg_peak_of_the_cations": 0.225, "barriers_ev": {"electrons": 0.173, "holes": 1.411}, "r2scan_gap_at_one_k_point_ev": 2.033, "largest_force_left_ev_angstrom": 0.158, "structure_from_learned_potential": {"lattice_angstrom": [[9.567, 5.524, 0.0], [-9.567, 5.524, 0.0], [0.0, 0.0, 48.889]], "sites_fractional": [["Ga", 0.0062, 0.5039, 0.5755], ["Ga", 0.1639, 0.8325, 0.5751], ["Ga", 0.9967, 0.9954, 0.5746], ["Ga", 0.1648, 0.33, 0.5729], ["Ga", 0.3364, 0.6674, 0.5736], ["Ga", 0.3379, 0.164, 0.5748], ["Ga", 0.4988, 0.4977, 0.5733], ["Ga", 0.665, 0.8316, 0.573], ["Ga", 0.5, 0.9934, 0.5736], ["Ga", 0.6662, 0.3283, 0.5727], ["Ga", 0.828, 0.6628, 0.5754], ["Ga", 0.8344, 0.1679, 0.5732], ["N", 0.1699, 0.6693, 0.561], ["N", 0.3334, 0.9966, 0.5614], ["N", 0.1676, 0.1613, 0.5618], ["N", 0.3321, 0.4983, 0.5607], ["N", 0.5004, 0.8315, 0.5597], ["N", 0.4996, 0.3311, 0.5605], ["N", 0.6654, 0.665, 0.5606], ["N", 0.8336, 0.9987, 0.5608], ["N", 0.6647, 0.1618, 0.5603], ["N", 0.8347, 0.4987, 0.5622], ["N", 0.9955, 0.829, 0.5615], ["N", 0.0011, 0.3356, 0.5604], ["Ga", 0.167, 0.6671, 0.5212], ["Ga", 0.3331, 0.9993, 0.5212], ["Ga", 0.1669, 0.1655, 0.5213], ["Ga", 0.3333, 0.5001, 0.5208], ["Ga", 0.5, 0.8332, 0.5203], ["Ga", 0.4995, 0.3328, 0.5207], ["Ga", 0.6669, 0.6665, 0.5208], ["Ga", 0.8337, 0.9999, 0.5209], ["Ga", 0.6664, 0.1657, 0.5206], ["Ga", 0.8342, 0.5004, 0.5215], ["Ga", 0.9994, 0.8326, 0.5214], ["Ga", 0.0002, 0.3342, 0.5208], ["N", 0.0, 0.5, 0.5077], ["N", 0.1667, 0.8333, 0.5077], ["N", 0.0, 0.0, 0.5077], ["N", 0.1667, 0.3333, 0.5077], ["N", 0.3333, 0.6667, 0.5077], ["N", 0.3333, 0.1667, 0.5077], ["N", 0.5, 0.5, 0.5077], ["N", 0.6667, 0.8333, 0.5077], ["N", 0.5, 0.0, 0.5077], ["N", 0.6667, 0.3333, 0.5077], ["N", 0.8333, 0.6667, 0.5077], ["N", 0.8333, 0.1667, 0.5077], ["Ga", 0.0, 0.5, 0.4677], ["Ga", 0.1667, 0.8333, 0.4677], ["Ga", 0.0, 0.0, 0.4677], ["Ga", 0.1667, 0.3333, 0.4677], ["Ga", 0.3333, 0.6667, 0.4677], ["Ga", 0.3333, 0.1667, 0.4677], ["Ga", 0.5, 0.5, 0.4677], ["Ga", 0.6667, 0.8333, 0.4677], ["Ga", 0.5, 0.0, 0.4677], ["Ga", 0.6667, 0.3333, 0.4677], ["Ga", 0.8333, 0.6667, 0.4677], ["Ga", 0.8333, 0.1667, 0.4677], ["N", 0.1667, 0.6667, 0.4546], ["N", 0.3333, 1.0, 0.4546], ["N", 0.1667, 0.1667, 0.4546], ["N", 0.3333, 0.5, 0.4546], ["N", 0.5, 0.8333, 0.4546], ["N", 0.5, 0.3333, 0.4546], ["N", 0.6667, 0.6667, 0.4546], ["N", 0.8333, 1.0, 0.4546], ["N", 0.6667, 0.1667, 0.4546], ["N", 0.8333, 0.5, 0.4546], ["N", 0.0, 0.8333, 0.4546], ["N", 1.0, 0.3333, 0.4546], ["Ga", 0.1667, 0.6667, 0.4145], ["Ga", 0.3333, 1.0, 0.4145], ["Ga", 0.1667, 0.1667, 0.4145], ["Ga", 0.3333, 0.5, 0.4145], ["Ga", 0.5, 0.8333, 0.4145], ["Ga", 0.5, 0.3333, 0.4145], ["Ga", 0.6667, 0.6667, 0.4145], ["Ga", 0.8333, 1.0, 0.4145], ["Ga", 0.6667, 0.1667, 0.4145], ["Ga", 0.8333, 0.5, 0.4145], ["Ga", 0.0, 0.8333, 0.4145], ["Ga", 1.0, 0.3333, 0.4145], ["N", 0.0, 0.5, 0.4014], ["N", 0.1667, 0.8333, 0.4014], ["N", 0.0, 0.0, 0.4014], ["N", 0.1667, 0.3333, 0.4014], ["N", 0.3333, 0.6667, 0.4014], ["N", 0.3333, 0.1667, 0.4014], ["N", 0.5, 0.5, 0.4014], ["N", 0.6667, 0.8333, 0.4014], ["N", 0.5, 0.0, 0.4014], ["N", 0.6667, 0.3333, 0.4014], ["N", 0.8333, 0.6667, 0.4014], ["N", 0.8333, 0.1667, 0.4014], ["Ga", 0.0, 0.5, 0.3614], ["Ga", 0.1667, 0.8333, 0.3614], ["Ga", 0.0, 0.0, 0.3614], ["Ga", 0.1667, 0.3333, 0.3614], ["Ga", 0.3333, 0.6667, 0.3614], ["Ga", 0.3333, 0.1667, 0.3614], ["Ga", 0.5, 0.5, 0.3614], ["Ga", 0.6667, 0.8333, 0.3614], ["Ga", 0.5, 0.0, 0.3614], ["Ga", 0.6667, 0.3333, 0.3614], ["Ga", 0.8333, 0.6667, 0.3614], ["Ga", 0.8333, 0.1667, 0.3614], ["N", 0.1667, 0.6667, 0.3483], ["N", 0.3333, 1.0, 0.3483], ["N", 0.1667, 0.1667, 0.3483], ["N", 0.3333, 0.5, 0.3483], ["N", 0.5, 0.8333, 0.3483], ["N", 0.5, 0.3333, 0.3483], ["N", 0.6667, 0.6667, 0.3483], ["N", 0.8333, 1.0, 0.3483], ["N", 0.6667, 0.1667, 0.3483], ["N", 0.8333, 0.5, 0.3483], ["N", 0.0, 0.8333, 0.3483], ["N", 1.0, 0.3333, 0.3483], ["H", 0.3333, 1.0, 0.3275], ["H", 0.1667, 0.1667, 0.3275], ["H", 0.3333, 0.5, 0.3275], ["H", 0.5, 0.8333, 0.3275], ["H", 0.6667, 0.6667, 0.3275], ["H", 0.6667, 0.1667, 0.3275], ["H", 0.8333, 0.5, 0.3275], ["H", 0.0, 0.8333, 0.3275], ["H", 1.0, 0.3333, 0.3275], ["Ga", 0.0002, 0.496, 0.9992], ["Ga", 0.1637, 0.8296, 0.998], ["Ga", 0.001, 0.9979, 0.0029], ["Ga", 0.1673, 0.329, 0.0016], ["Ga", 0.328, 0.659, 0.9998], ["Ga", 0.3344, 0.1619, 0.9988], ["Ga", 0.5001, 0.4956, 0.9995], ["Ga", 0.6662, 0.8313, 0.0069], ["Ga", 0.5054, 0.0005, 0.9987], ["Ga", 0.6681, 0.3361, 0.9981], ["Ga", 0.8348, 0.6657, 0.0011], ["Ga", 0.8329, 0.166, 0.9994], ["N", 0.1656, 0.664, 0.0126], ["N", 0.335, 0.9932, 0.0118], ["N", 0.1682, 0.1643, 0.0141], ["N", 0.3352, 0.4979, 0.0129], ["N", 0.4959, 0.8273, 0.0129], ["N", 0.502, 0.3317, 0.0131], ["N", 0.6656, 0.6636, 0.0136], ["N", 0.8314, 0.9994, 0.0142], ["N", 0.6676, 0.1691, 0.0121], ["N", 0.8361, 0.4997, 0.013], ["N", 0.9996, 0.8303, 0.0143], ["N", 0.9995, 0.3289, 0.0136], ["Ga", 0.1659, 0.6666, 0.0525], ["Ga", 0.3331, 0.9989, 0.0521], ["Ga", 0.1681, 0.167, 0.0535], ["Ga", 0.334, 0.5, 0.053], ["Ga", 0.4974, 0.8327, 0.0536], ["Ga", 0.5004, 0.3325, 0.0526], ["Ga", 0.6664, 0.6644, 0.054], ["Ga", 0.8346, 0.0019, 0.0542], ["Ga", 0.6667, 0.1677, 0.0524], ["Ga", 0.8338, 0.4992, 0.0528], ["Ga", 0.0006, 0.8325, 0.0535], ["Ga", 0.9999, 0.3331, 0.0531], ["N", 0.0, 0.5, 0.0662], ["N", 0.1667, 0.8333, 0.0662], ["N", 0.0, 0.0, 0.0662], ["N", 0.1667, 0.3333, 0.0662], ["N", 0.3333, 0.6667, 0.0662], ["N", 0.3333, 0.1667, 0.0662], ["N", 0.5, 0.5, 0.0662], ["N", 0.6667, 0.8333, 0.0662], ["N", 0.5, 0.0, 0.0662], ["N", 0.6667, 0.3333, 0.0662], ["N", 0.8333, 0.6667, 0.0662], ["N", 0.8333, 0.1667, 0.0662], ["Ga", 0.0, 0.5, 0.1062], ["Ga", 0.1667, 0.8333, 0.1062], ["Ga", 0.0, 0.0, 0.1062], ["Ga", 0.1667, 0.3333, 0.1062], ["Ga", 0.3333, 0.6667, 0.1062], ["Ga", 0.3333, 0.1667, 0.1062], ["Ga", 0.5, 0.5, 0.1062], ["Ga", 0.6667, 0.8333, 0.1062], ["Ga", 0.5, 0.0, 0.1062], ["Ga", 0.6667, 0.3333, 0.1062], ["Ga", 0.8333, 0.6667, 0.1062], ["Ga", 0.8333, 0.1667, 0.1062], ["N", 0.1667, 0.6667, 0.1193], ["N", 0.3333, 1.0, 0.1193], ["N", 0.1667, 0.1667, 0.1193], ["N", 0.3333, 0.5, 0.1193], ["N", 0.5, 0.8333, 0.1193], ["N", 0.5, 0.3333, 0.1193], ["N", 0.6667, 0.6667, 0.1193], ["N", 0.8333, 1.0, 0.1193], ["N", 0.6667, 0.1667, 0.1193], ["N", 0.8333, 0.5, 0.1193], ["N", 0.0, 0.8333, 0.1193], ["N", 1.0, 0.3333, 0.1193], ["Ga", 0.1667, 0.6667, 0.1594], ["Ga", 0.3333, 1.0, 0.1594], ["Ga", 0.1667, 0.1667, 0.1594], ["Ga", 0.3333, 0.5, 0.1594], ["Ga", 0.5, 0.8333, 0.1594], ["Ga", 0.5, 0.3333, 0.1594], ["Ga", 0.6667, 0.6667, 0.1594], ["Ga", 0.8333, 1.0, 0.1594], ["Ga", 0.6667, 0.1667, 0.1594], ["Ga", 0.8333, 0.5, 0.1594], ["Ga", 0.0, 0.8333, 0.1594], ["Ga", 1.0, 0.3333, 0.1594], ["N", 0.0, 0.5, 0.1725], ["N", 0.1667, 0.8333, 0.1725], ["N", 0.0, 0.0, 0.1725], ["N", 0.1667, 0.3333, 0.1725], ["N", 0.3333, 0.6667, 0.1725], ["N", 0.3333, 0.1667, 0.1725], ["N", 0.5, 0.5, 0.1725], ["N", 0.6667, 0.8333, 0.1725], ["N", 0.5, 0.0, 0.1725], ["N", 0.6667, 0.3333, 0.1725], ["N", 0.8333, 0.6667, 0.1725], ["N", 0.8333, 0.1667, 0.1725], ["Ga", 0.0, 0.5, 0.2125], ["Ga", 0.1667, 0.8333, 0.2125], ["Ga", 0.0, 0.0, 0.2125], ["Ga", 0.1667, 0.3333, 0.2125], ["Ga", 0.3333, 0.6667, 0.2125], ["Ga", 0.3333, 0.1667, 0.2125], ["Ga", 0.5, 0.5, 0.2125], ["Ga", 0.6667, 0.8333, 0.2125], ["Ga", 0.5, 0.0, 0.2125], ["Ga", 0.6667, 0.3333, 0.2125], ["Ga", 0.8333, 0.6667, 0.2125], ["Ga", 0.8333, 0.1667, 0.2125], ["N", 0.1667, 0.6667, 0.2256], ["N", 0.3333, 1.0, 0.2256], ["N", 0.1667, 0.1667, 0.2256], ["N", 0.3333, 0.5, 0.2256], ["N", 0.5, 0.8333, 0.2256], ["N", 0.5, 0.3333, 0.2256], ["N", 0.6667, 0.6667, 0.2256], ["N", 0.8333, 1.0, 0.2256], ["N", 0.6667, 0.1667, 0.2256], ["N", 0.8333, 0.5, 0.2256], ["N", 0.0, 0.8333, 0.2256], ["N", 1.0, 0.3333, 0.2256], ["H", 0.3333, 1.0, 0.2465], ["H", 0.1667, 0.1667, 0.2465], ["H", 0.3333, 0.5, 0.2465], ["H", 0.5, 0.8333, 0.2465], ["H", 0.6667, 0.6667, 0.2465], ["H", 0.6667, 0.1667, 0.2465], ["H", 0.8333, 0.5, 0.2465], ["H", 0.0, 0.8333, 0.2465], ["H", 1.0, 0.3333, 0.2465], ["Al", 0.6377, 0.5182, 0.6958], ["Al", 0.5482, 0.8424, 0.7796], ["Zn", 0.6545, 0.3837, 0.7942], ["Al", 0.7911, 0.5241, 0.8888], ["O", 0.1433, 0.2655, 0.8624], ["Zn", 0.8024, 0.3878, 0.7184], ["O", 0.5916, 0.9447, 0.8134], ["Zn", 0.0463, 0.7326, 0.9046], ["Al", 0.4043, 0.8397, 0.8259], ["Al", 0.4963, 0.6231, 0.7267], ["Zn", 0.6214, 0.1226, 0.7952], ["O", 0.0465, 0.0879, 0.7507], ["O", 0.6932, 0.9862, 0.6559], ["O", 0.8348, 0.1502, 0.962], ["O", 0.3749, 0.7487, 0.7948], ["O", 0.9898, 0.9888, 0.6137], ["O", 0.6409, 0.2998, 0.6102], ["O", 0.12, 0.2973, 0.7123], ["Al", 0.6894, 0.0481, 0.9378], ["Zn", 0.0878, 0.9417, 0.7506], ["O", 0.2363, 0.8583, 0.8918], ["Zn", 0.3485, 0.6398, 0.6753], ["Zn", 0.131, 0.0043, 0.6755], ["Zn", 0.8499, 0.376, 0.9375], ["O", 0.3052, 0.6392, 0.961], ["O", 0.4125, 0.5524, 0.8227], ["Zn", 0.3328, 0.4907, 0.6261], ["Al", 0.6804, 0.5209, 0.948], ["O", 0.9658, 0.8531, 0.9166], ["Zn", 0.4003, 0.8145, 0.9442], ["Al", 0.4804, 0.1333, 0.69], ["Al", 0.8988, 0.9608, 0.905], ["Zn", 0.1978, 0.5756, 0.7915], ["O", 0.2979, 0.0377, 0.6907], ["Zn", 0.2247, 0.2523, 0.739], ["O", 0.5264, 0.7004, 0.7589], ["O", 0.8117, 0.5512, 0.7022], ["Zn", 0.1719, 0.48, 0.7303], ["O", 0.9353, 0.767, 0.8135], ["Zn", 0.3511, 0.3185, 0.9468], ["O", 0.5134, 0.4244, 0.8588], ["Zn", 0.9288, 0.1633, 0.7282], ["O", 0.1215, 0.7292, 0.7084], ["Al", 0.0795, 0.1243, 0.8382], ["O", 0.9222, 0.2122, 0.7681], ["Zn", 0.8795, 0.3624, 0.7701], ["Al", 0.4945, 0.4675, 0.8932], ["Zn", 0.6763, 0.8533, 0.6828], ["O", 0.9813, 0.8191, 0.6701], ["O", 0.9922, 0.4657, 0.7392], ["O", 0.6789, 0.3487, 0.7551], ["O", 0.8469, 0.176, 0.6102], ["O", 0.1874, 0.954, 0.782], ["O", 0.6536, 0.8392, 0.6109], ["O", 0.2033, 0.214, 0.8115], ["Al", 0.6936, 0.2048, 0.8823], ["O", 0.1417, 0.8215, 0.6125], ["O", 0.9853, 0.9834, 0.9659], ["Zn", 0.904, 0.2852, 0.8305], ["Zn", 0.3009, 0.8579, 0.6918], ["O", 0.0306, 0.1353, 0.9111], ["O", 0.0903, 0.4126, 0.8158], ["O", 0.7813, 0.31, 0.8043], ["O", 0.1752, 0.3353, 0.9631], ["O", 0.0399, 0.5177, 0.6128], ["O", 0.7677, 0.8453, 0.7786], ["Zn", 0.538, 0.2666, 0.8491], ["Al", 0.9603, 0.7202, 0.6997], ["O", 0.4996, 0.2009, 0.8108], ["Zn", 0.3194, 0.1461, 0.7926], ["Zn", 0.607, 0.8161, 0.8946], ["O", 0.7476, 0.9346, 0.9235], ["O", 0.8202, 0.6796, 0.9629], ["O", 0.2429, 0.4568, 0.6612], ["O", 0.7016, 0.3833, 0.9613], ["Al", 0.5031, 0.1423, 0.625], ["O", 0.5969, 0.0016, 0.7619], ["O", 0.6541, 0.699, 0.7062], ["O", 0.2412, 0.845, 0.8276], ["O", 0.4477, 0.8331, 0.8595], ["Zn", 0.7832, 0.8234, 0.7373], ["O", 0.337, 0.7957, 0.657], ["Zn", 0.4473, 0.5315, 0.7838], ["O", 0.3497, 0.151, 0.6137], ["Zn", 0.7545, 0.1733, 0.6689], ["O", 0.5044, 0.9039, 0.9125], ["O", 0.0563, 0.9663, 0.8517], ["O", 0.5621, 0.2999, 0.7049], ["O", 0.8018, 0.6558, 0.6137], ["Al", 0.5444, 0.5912, 0.8463], ["O", 0.1391, 0.4312, 0.9133], ["O", 0.1306, 0.1618, 0.6629], ["O", 0.9417, 0.7955, 0.731], ["O", 0.5125, 0.4719, 0.7259], ["Al", 0.528, 0.3298, 0.7388], ["O", 0.8116, 0.9009, 0.8725], ["O", 0.1674, 0.321, 0.6107], ["O", 0.4981, 0.9871, 0.6125], ["O", 0.081, 0.6587, 0.7827], ["Zn", 0.9984, 0.3408, 0.6268], ["O", 0.7226, 0.3677, 0.8709], ["Zn", 0.8254, 0.0087, 0.6261], ["O", 0.0117, 0.4667, 0.9625], ["O", 0.5082, 0.1057, 0.8748], ["O", 0.3461, 0.6171, 0.7143], ["Al", 0.1586, 0.2996, 0.8981], ["O", 0.3371, 0.1618, 0.9626], ["O", 0.9099, 0.5445, 0.9145], ["Al", 0.9813, 0.8351, 0.9515], ["Al", 0.6434, 0.0389, 0.7268], ["Al", 0.8791, 0.8066, 0.8507], ["Al", 0.4164, 0.9269, 0.8846], ["Zn", 0.1794, 0.1589, 0.625], ["Al", 0.7652, 0.7134, 0.7999], ["Zn", 0.0767, 0.6682, 0.7446], ["Zn", 0.6569, 0.453, 0.6293], ["Zn", 0.107, 0.287, 0.7862], ["Zn", 0.9016, 0.0384, 0.7825], ["O", 0.6348, 0.5437, 0.7908], ["O", 0.9536, 0.2862, 0.6649], ["Zn", 0.006, 0.1541, 0.9497], ["Zn", 0.9765, 0.8062, 0.6293], ["O", 0.1186, 0.8098, 0.9619], ["O", 0.2549, 0.4485, 0.7665], ["O", 0.6489, 0.5076, 0.9117], ["O", 0.5216, 0.6308, 0.8809], ["O", 0.5658, 0.1643, 0.6586], ["Al", 0.1127, 0.3005, 0.6753], ["O", 0.9206, 0.0835, 0.8219], ["O", 0.7058, 0.7258, 0.8334], ["Zn", 0.7395, 0.9855, 0.8429], ["O", 0.4979, 0.4968, 0.611], ["O", 0.773, 0.2035, 0.7129], ["Zn", 0.2443, 0.4038, 0.8351], ["O", 0.7532, 0.9654, 0.72], ["Zn", 0.6341, 0.668, 0.6322], ["O", 0.528, 0.723, 0.6565], ["O", 0.6232, 0.5238, 0.661], ["O", 0.7309, 0.1974, 0.917], ["O", 0.361, 0.683, 0.6117], ["Zn", 0.1953, 0.6937, 0.6274], ["Al", 0.1071, 0.8034, 0.8022], ["Zn", 0.1802, 0.9025, 0.8592], ["O", 0.5204, 0.4974, 0.9619], ["Al", 0.5074, 0.8434, 0.6328], ["O", 0.3701, 0.2376, 0.7563], ["O", 0.3364, 0.3499, 0.9081], ["O", 0.4971, 0.9979, 0.7072], ["Al", 0.1611, 0.4783, 0.9471], ["O", 0.7869, 0.1637, 0.8589], ["O", 0.5478, 0.9767, 0.9631], ["O", 0.8879, 0.6794, 0.8703]]}, "structure_after_r2scan": {"lattice_angstrom": [[9.567, 5.524, 0.0], [-9.567, 5.524, 0.0], [0.0, 0.0, 48.889]], "sites_fractional": [["Ga", 0.0056, 0.5054, 0.5752], ["Ga", 0.1626, 0.8338, 0.5749], ["Ga", 0.9958, 0.9967, 0.5745], ["Ga", 0.1643, 0.3316, 0.5727], ["Ga", 0.3356, 0.6692, 0.5734], ["Ga", 0.3365, 0.1653, 0.5748], ["Ga", 0.4982, 0.4993, 0.5734], ["Ga", 0.6644, 0.8331, 0.573], ["Ga", 0.4993, 0.9954, 0.5735], ["Ga", 0.6656, 0.33, 0.5727], ["Ga", 0.8274, 0.6643, 0.5753], ["Ga", 0.8339, 0.1693, 0.573], ["N", 0.1693, 0.6711, 0.5609], ["N", 0.3326, 0.9981, 0.5613], ["N", 0.1669, 0.1628, 0.5617], ["N", 0.3317, 0.5001, 0.5606], ["N", 0.5, 0.8334, 0.5597], ["N", 0.4987, 0.3326, 0.5605], ["N", 0.6648, 0.6664, 0.5605], ["N", 0.833, 0.0001, 0.5607], ["N", 0.6643, 0.1635, 0.5602], ["N", 0.8341, 0.5002, 0.5621], ["N", 0.9946, 0.8305, 0.5613], ["N", 0.0007, 0.337, 0.5603], ["Ga", 0.167, 0.6674, 0.5212], ["Ga", 0.333, 0.9995, 0.5213], ["Ga", 0.1669, 0.1657, 0.5213], ["Ga", 0.3333, 0.5003, 0.5208], ["Ga", 0.5, 0.8335, 0.5203], ["Ga", 0.4994, 0.333, 0.5208], ["Ga", 0.6669, 0.6667, 0.5209], ["Ga", 0.8336, 0.0, 0.5209], ["Ga", 0.6662, 0.1659, 0.5206], ["Ga", 0.8341, 0.5006, 0.5215], ["Ga", 0.9991, 0.8328, 0.5213], ["Ga", 0.0002, 0.3344, 0.5208], ["N", 0.0, 0.5, 0.5077], ["N", 0.1667, 0.8333, 0.5077], ["N", 0.0, 0.0, 0.5077], ["N", 0.1667, 0.3333, 0.5077], ["N", 0.3333, 0.6667, 0.5077], ["N", 0.3333, 0.1667, 0.5077], ["N", 0.5, 0.5, 0.5077], ["N", 0.6667, 0.8333, 0.5077], ["N", 0.5, 0.0, 0.5077], ["N", 0.6667, 0.3333, 0.5077], ["N", 0.8333, 0.6667, 0.5077], ["N", 0.8333, 0.1667, 0.5077], ["Ga", 0.0, 0.5, 0.4677], ["Ga", 0.1667, 0.8333, 0.4677], ["Ga", 0.0, 0.0, 0.4677], ["Ga", 0.1667, 0.3333, 0.4677], ["Ga", 0.3333, 0.6667, 0.4677], ["Ga", 0.3333, 0.1667, 0.4677], ["Ga", 0.5, 0.5, 0.4677], ["Ga", 0.6667, 0.8333, 0.4677], ["Ga", 0.5, 0.0, 0.4677], ["Ga", 0.6667, 0.3333, 0.4677], ["Ga", 0.8333, 0.6667, 0.4677], ["Ga", 0.8333, 0.1667, 0.4677], ["N", 0.1667, 0.6667, 0.4546], ["N", 0.3333, 1.0, 0.4546], ["N", 0.1667, 0.1667, 0.4546], ["N", 0.3333, 0.5, 0.4546], ["N", 0.5, 0.8333, 0.4546], ["N", 0.5, 0.3333, 0.4546], ["N", 0.6667, 0.6667, 0.4546], ["N", 0.8333, 1.0, 0.4546], ["N", 0.6667, 0.1667, 0.4546], ["N", 0.8333, 0.5, 0.4546], ["N", 0.0, 0.8333, 0.4546], ["N", 1.0, 0.3333, 0.4546], ["Ga", 0.1667, 0.6667, 0.4145], ["Ga", 0.3333, 1.0, 0.4145], ["Ga", 0.1667, 0.1667, 0.4145], ["Ga", 0.3333, 0.5, 0.4145], ["Ga", 0.5, 0.8333, 0.4145], ["Ga", 0.5, 0.3333, 0.4145], ["Ga", 0.6667, 0.6667, 0.4145], ["Ga", 0.8333, 1.0, 0.4145], ["Ga", 0.6667, 0.1667, 0.4145], ["Ga", 0.8333, 0.5, 0.4145], ["Ga", 0.0, 0.8333, 0.4145], ["Ga", 1.0, 0.3333, 0.4145], ["N", 0.0, 0.5, 0.4014], ["N", 0.1667, 0.8333, 0.4014], ["N", 0.0, 0.0, 0.4014], ["N", 0.1667, 0.3333, 0.4014], ["N", 0.3333, 0.6667, 0.4014], ["N", 0.3333, 0.1667, 0.4014], ["N", 0.5, 0.5, 0.4014], ["N", 0.6667, 0.8333, 0.4014], ["N", 0.5, 0.0, 0.4014], ["N", 0.6667, 0.3333, 0.4014], ["N", 0.8333, 0.6667, 0.4014], ["N", 0.8333, 0.1667, 0.4014], ["Ga", 0.0, 0.5, 0.3614], ["Ga", 0.1667, 0.8333, 0.3614], ["Ga", 0.0, 0.0, 0.3614], ["Ga", 0.1667, 0.3333, 0.3614], ["Ga", 0.3333, 0.6667, 0.3614], ["Ga", 0.3333, 0.1667, 0.3614], ["Ga", 0.5, 0.5, 0.3614], ["Ga", 0.6667, 0.8333, 0.3614], ["Ga", 0.5, 0.0, 0.3614], ["Ga", 0.6667, 0.3333, 0.3614], ["Ga", 0.8333, 0.6667, 0.3614], ["Ga", 0.8333, 0.1667, 0.3614], ["N", 0.1667, 0.6667, 0.3483], ["N", 0.3333, 1.0, 0.3483], ["N", 0.1667, 0.1667, 0.3483], ["N", 0.3333, 0.5, 0.3483], ["N", 0.5, 0.8333, 0.3483], ["N", 0.5, 0.3333, 0.3483], ["N", 0.6667, 0.6667, 0.3483], ["N", 0.8333, 1.0, 0.3483], ["N", 0.6667, 0.1667, 0.3483], ["N", 0.8333, 0.5, 0.3483], ["N", 0.0, 0.8333, 0.3483], ["N", 1.0, 0.3333, 0.3483], ["H", 0.3333, 1.0, 0.3275], ["H", 0.1667, 0.1667, 0.3275], ["H", 0.3333, 0.5, 0.3275], ["H", 0.5, 0.8333, 0.3275], ["H", 0.6667, 0.6667, 0.3275], ["H", 0.6667, 0.1667, 0.3275], ["H", 0.8333, 0.5, 0.3275], ["H", 0.0, 0.8333, 0.3275], ["H", 1.0, 0.3333, 0.3275], ["Ga", 0.001, 0.4976, 0.9992], ["Ga", 0.1643, 0.8314, 0.9978], ["Ga", 0.0018, 0.0002, 0.0027], ["Ga", 0.1681, 0.331, 0.0013], ["Ga", 0.3291, 0.6616, 0.9995], ["Ga", 0.3351, 0.164, 0.9983], ["Ga", 0.5008, 0.4977, 0.9994], ["Ga", 0.6671, 0.8331, 0.0065], ["Ga", 0.5065, 0.0027, 0.9989], ["Ga", 0.6694, 0.339, 0.9979], ["Ga", 0.836, 0.668, 0.001], ["Ga", 0.8331, 0.1675, 0.9993], ["N", 0.1664, 0.6659, 0.0125], ["N", 0.3356, 0.9956, 0.0116], ["N", 0.1692, 0.1665, 0.0139], ["N", 0.3359, 0.5001, 0.0128], ["N", 0.4969, 0.8292, 0.0129], ["N", 0.5028, 0.3336, 0.0129], ["N", 0.6666, 0.6654, 0.0135], ["N", 0.8322, 0.0011, 0.0141], ["N", 0.6688, 0.1717, 0.0121], ["N", 0.8373, 0.502, 0.0128], ["N", 0.0006, 0.8325, 0.0142], ["N", 0.0002, 0.3305, 0.0134], ["Ga", 0.1659, 0.6668, 0.0524], ["Ga", 0.3331, 0.9993, 0.052], ["Ga", 0.1682, 0.1674, 0.0533], ["Ga", 0.334, 0.5001, 0.0529], ["Ga", 0.4975, 0.8328, 0.0535], ["Ga", 0.5005, 0.3327, 0.0525], ["Ga", 0.6665, 0.6646, 0.0538], ["Ga", 0.8346, 0.002, 0.0541], ["Ga", 0.6669, 0.1682, 0.0524], ["Ga", 0.8339, 0.4995, 0.0527], ["Ga", 0.0007, 0.8327, 0.0534], ["Ga", 1.0, 0.3332, 0.053], ["N", 0.0, 0.5, 0.0662], ["N", 0.1667, 0.8333, 0.0662], ["N", 0.0, 0.0, 0.0662], ["N", 0.1667, 0.3333, 0.0662], ["N", 0.3333, 0.6667, 0.0662], ["N", 0.3333, 0.1667, 0.0662], ["N", 0.5, 0.5, 0.0662], ["N", 0.6667, 0.8333, 0.0662], ["N", 0.5, 0.0, 0.0662], ["N", 0.6667, 0.3333, 0.0662], ["N", 0.8333, 0.6667, 0.0662], ["N", 0.8333, 0.1667, 0.0662], ["Ga", 0.0, 0.5, 0.1062], ["Ga", 0.1667, 0.8333, 0.1062], ["Ga", 0.0, 0.0, 0.1062], ["Ga", 0.1667, 0.3333, 0.1062], ["Ga", 0.3333, 0.6667, 0.1062], ["Ga", 0.3333, 0.1667, 0.1062], ["Ga", 0.5, 0.5, 0.1062], ["Ga", 0.6667, 0.8333, 0.1062], ["Ga", 0.5, 0.0, 0.1062], ["Ga", 0.6667, 0.3333, 0.1062], ["Ga", 0.8333, 0.6667, 0.1062], ["Ga", 0.8333, 0.1667, 0.1062], ["N", 0.1667, 0.6667, 0.1193], ["N", 0.3333, 1.0, 0.1193], ["N", 0.1667, 0.1667, 0.1193], ["N", 0.3333, 0.5, 0.1193], ["N", 0.5, 0.8333, 0.1193], ["N", 0.5, 0.3333, 0.1193], ["N", 0.6667, 0.6667, 0.1193], ["N", 0.8333, 1.0, 0.1193], ["N", 0.6667, 0.1667, 0.1193], ["N", 0.8333, 0.5, 0.1193], ["N", 0.0, 0.8333, 0.1193], ["N", 1.0, 0.3333, 0.1193], ["Ga", 0.1667, 0.6667, 0.1594], ["Ga", 0.3333, 1.0, 0.1594], ["Ga", 0.1667, 0.1667, 0.1594], ["Ga", 0.3333, 0.5, 0.1594], ["Ga", 0.5, 0.8333, 0.1594], ["Ga", 0.5, 0.3333, 0.1594], ["Ga", 0.6667, 0.6667, 0.1594], ["Ga", 0.8333, 1.0, 0.1594], ["Ga", 0.6667, 0.1667, 0.1594], ["Ga", 0.8333, 0.5, 0.1594], ["Ga", 0.0, 0.8333, 0.1594], ["Ga", 1.0, 0.3333, 0.1594], ["N", 0.0, 0.5, 0.1725], ["N", 0.1667, 0.8333, 0.1725], ["N", 0.0, 0.0, 0.1725], ["N", 0.1667, 0.3333, 0.1725], ["N", 0.3333, 0.6667, 0.1725], ["N", 0.3333, 0.1667, 0.1725], ["N", 0.5, 0.5, 0.1725], ["N", 0.6667, 0.8333, 0.1725], ["N", 0.5, 0.0, 0.1725], ["N", 0.6667, 0.3333, 0.1725], ["N", 0.8333, 0.6667, 0.1725], ["N", 0.8333, 0.1667, 0.1725], ["Ga", 0.0, 0.5, 0.2125], ["Ga", 0.1667, 0.8333, 0.2125], ["Ga", 0.0, 0.0, 0.2125], ["Ga", 0.1667, 0.3333, 0.2125], ["Ga", 0.3333, 0.6667, 0.2125], ["Ga", 0.3333, 0.1667, 0.2125], ["Ga", 0.5, 0.5, 0.2125], ["Ga", 0.6667, 0.8333, 0.2125], ["Ga", 0.5, 0.0, 0.2125], ["Ga", 0.6667, 0.3333, 0.2125], ["Ga", 0.8333, 0.6667, 0.2125], ["Ga", 0.8333, 0.1667, 0.2125], ["N", 0.1667, 0.6667, 0.2256], ["N", 0.3333, 1.0, 0.2256], ["N", 0.1667, 0.1667, 0.2256], ["N", 0.3333, 0.5, 0.2256], ["N", 0.5, 0.8333, 0.2256], ["N", 0.5, 0.3333, 0.2256], ["N", 0.6667, 0.6667, 0.2256], ["N", 0.8333, 1.0, 0.2256], ["N", 0.6667, 0.1667, 0.2256], ["N", 0.8333, 0.5, 0.2256], ["N", 0.0, 0.8333, 0.2256], ["N", 1.0, 0.3333, 0.2256], ["H", 0.3333, 1.0, 0.2465], ["H", 0.1667, 0.1667, 0.2465], ["H", 0.3333, 0.5, 0.2465], ["H", 0.5, 0.8333, 0.2465], ["H", 0.6667, 0.6667, 0.2465], ["H", 0.6667, 0.1667, 0.2465], ["H", 0.8333, 0.5, 0.2465], ["H", 0.0, 0.8333, 0.2465], ["H", 1.0, 0.3333, 0.2465], ["Al", 0.637, 0.5266, 0.6958], ["Al", 0.5666, 0.8579, 0.7801], ["Zn", 0.6578, 0.3984, 0.7938], ["Al", 0.7974, 0.5357, 0.8887], ["O", 0.1476, 0.2738, 0.8622], ["Zn", 0.8055, 0.4008, 0.7185], ["O", 0.6024, 0.9647, 0.814], ["Zn", 0.0519, 0.7431, 0.9037], ["Al", 0.4177, 0.8557, 0.8262], ["Al", 0.4929, 0.6316, 0.7258], ["Zn", 0.628, 0.1389, 0.795], ["O", 0.0476, 0.102, 0.7521], ["O", 0.6936, 0.9939, 0.6557], ["O", 0.8342, 0.1519, 0.9619], ["O", 0.3928, 0.7589, 0.7961], ["O", 0.9883, 0.9909, 0.6134], ["O", 0.6377, 0.3024, 0.61], ["O", 0.1186, 0.3042, 0.7122], ["Al", 0.689, 0.0535, 0.9374], ["Zn", 0.0848, 0.953, 0.7513], ["O", 0.241, 0.8673, 0.891], ["Zn", 0.3449, 0.6459, 0.6748], ["Zn", 0.1253, 0.0123, 0.6762], ["Zn", 0.8529, 0.3851, 0.9372], ["O", 0.3069, 0.6442, 0.9607], ["O", 0.4199, 0.556, 0.822], ["Zn", 0.3318, 0.4942, 0.6262], ["Al", 0.6818, 0.5267, 0.9479], ["O", 0.9676, 0.8598, 0.9163], ["Zn", 0.4003, 0.8202, 0.944], ["Al", 0.4808, 0.146, 0.6897], ["Al", 0.9009, 0.9676, 0.9046], ["Zn", 0.212, 0.5912, 0.7925], ["O", 0.2989, 0.0508, 0.6885], ["Zn", 0.2259, 0.2649, 0.7396], ["O", 0.5312, 0.7149, 0.7574], ["O", 0.8115, 0.5643, 0.7033], ["Zn", 0.1706, 0.4868, 0.7302], ["O", 0.9426, 0.7816, 0.8121], ["Zn", 0.3522, 0.3238, 0.9465], ["O", 0.5169, 0.4319, 0.859], ["Zn", 0.9278, 0.1741, 0.7286], ["O", 0.1214, 0.7497, 0.7091], ["Al", 0.0843, 0.1335, 0.8379], ["O", 0.9246, 0.228, 0.7682], ["Zn", 0.8837, 0.3789, 0.7701], ["Al", 0.4986, 0.4764, 0.8933], ["Zn", 0.6728, 0.8621, 0.6828], ["O", 0.9765, 0.8269, 0.6702], ["O", 0.9951, 0.4804, 0.7389], ["O", 0.6789, 0.3571, 0.7547], ["O", 0.8473, 0.1784, 0.6099], ["O", 0.194, 0.9646, 0.781], ["O", 0.6525, 0.843, 0.6107], ["O", 0.207, 0.2253, 0.8112], ["Al", 0.7003, 0.2175, 0.8824], ["O", 0.1378, 0.8226, 0.6122], ["O", 0.9869, 0.9874, 0.9657], ["Zn", 0.9115, 0.3129, 0.8314], ["Zn", 0.3001, 0.8706, 0.6911], ["O", 0.0336, 0.142, 0.9109], ["O", 0.0989, 0.4269, 0.8161], ["O", 0.7871, 0.329, 0.8044], ["O", 0.1759, 0.3395, 0.9628], ["O", 0.0403, 0.5205, 0.6123], ["O", 0.7575, 0.8591, 0.7803], ["Zn", 0.5438, 0.2761, 0.8489], ["Al", 0.9569, 0.735, 0.7009], ["O", 0.5047, 0.2149, 0.8103], ["Zn", 0.3231, 0.1571, 0.7922], ["Zn", 0.6078, 0.8259, 0.8934], ["O", 0.7492, 0.9427, 0.9224], ["O", 0.8229, 0.6843, 0.9627], ["O", 0.2423, 0.4614, 0.6612], ["O", 0.7021, 0.3886, 0.9611], ["Al", 0.501, 0.1454, 0.6251], ["O", 0.6037, 0.0152, 0.7623], ["O", 0.6506, 0.7071, 0.7055], ["O", 0.2529, 0.8589, 0.8268], ["O", 0.459, 0.847, 0.86], ["Zn", 0.7714, 0.8308, 0.738], ["O", 0.3342, 0.8017, 0.6568], ["Zn", 0.4541, 0.5463, 0.7828], ["O", 0.3472, 0.1533, 0.6136], ["Zn", 0.7539, 0.1806, 0.669], ["O", 0.5078, 0.9149, 0.9129], ["O", 0.0633, 0.9761, 0.8512], ["O", 0.5626, 0.3135, 0.7043], ["O", 0.7998, 0.6574, 0.6135], ["Al", 0.5493, 0.5981, 0.8463], ["O", 0.1418, 0.4377, 0.913], ["O", 0.1199, 0.1654, 0.6625], ["O", 0.9357, 0.8147, 0.7311], ["O", 0.5101, 0.4811, 0.7258], ["Al", 0.5287, 0.3401, 0.7385], ["O", 0.8175, 0.9111, 0.8718], ["O", 0.1676, 0.3245, 0.6105], ["O", 0.4969, 0.9907, 0.6124], ["O", 0.0947, 0.6721, 0.7826], ["Zn", 0.997, 0.3436, 0.6266], ["O", 0.7285, 0.3796, 0.8707], ["Zn", 0.8253, 0.0118, 0.6263], ["O", 0.0135, 0.4713, 0.9623], ["O", 0.5153, 0.1168, 0.8745], ["O", 0.3425, 0.6264, 0.7139], ["Al", 0.1615, 0.3062, 0.8979], ["O", 0.3357, 0.1659, 0.9622], ["O", 0.9167, 0.5543, 0.914], ["Al", 0.9838, 0.8401, 0.9512], ["Al", 0.6431, 0.0522, 0.7271], ["Al", 0.886, 0.8172, 0.8503], ["Al", 0.4221, 0.9389, 0.8849], ["Zn", 0.1769, 0.1616, 0.6252], ["Al", 0.7704, 0.7274, 0.7997], ["Zn", 0.0905, 0.6831, 0.7448], ["Zn", 0.6531, 0.4553, 0.6294], ["Zn", 0.1093, 0.2997, 0.7864], ["Zn", 0.901, 0.0527, 0.7827], ["O", 0.6437, 0.5608, 0.7885], ["O", 0.9523, 0.2974, 0.665], ["Zn", 0.0062, 0.1579, 0.9495], ["Zn", 0.9738, 0.8085, 0.6296], ["O", 0.1225, 0.8164, 0.9615], ["O", 0.2595, 0.4565, 0.7657], ["O", 0.6539, 0.5169, 0.9116], ["O", 0.5251, 0.6389, 0.8807], ["O", 0.5668, 0.1723, 0.6585], ["Al", 0.1092, 0.3073, 0.6753], ["O", 0.9258, 0.0899, 0.8218], ["O", 0.7117, 0.7298, 0.8335], ["Zn", 0.7501, 0.0052, 0.8433], ["O", 0.498, 0.5013, 0.611], ["O", 0.773, 0.2156, 0.7128], ["Zn", 0.2512, 0.4106, 0.8349], ["O", 0.7512, 0.977, 0.7198], ["Zn", 0.6339, 0.6734, 0.6325], ["O", 0.5257, 0.7291, 0.6562], ["O", 0.6238, 0.5306, 0.6609], ["O", 0.7341, 0.206, 0.9171], ["O", 0.36, 0.6872, 0.6113], ["Zn", 0.1933, 0.6969, 0.6274], ["Al", 0.1161, 0.8166, 0.8017], ["Zn", 0.1886, 0.9141, 0.8583], ["O", 0.5215, 0.5022, 0.9617], ["Al", 0.5053, 0.847, 0.6323], ["O", 0.3707, 0.2442, 0.7555], ["O", 0.3396, 0.3574, 0.9079], ["O", 0.4957, 0.0114, 0.7075], ["Al", 0.1629, 0.4832, 0.9468], ["O", 0.7992, 0.1832, 0.8592], ["O", 0.5479, 0.9806, 0.9632], ["O", 0.8962, 0.6895, 0.8697]]}, "definitions": "The barrier for holes is the channel's valence edge less the insulator's, and that for electrons is the insulator's conduction edge less the channel's. By our own rule, the glass's valence edge passes over one filled level for every 20 anions, which in oxides usually puts it 0.2 to 0.7 eV under the highest, and with nitrogen can put it further. Its conduction edge passes over up to as many empty levels that are spread over fewer than ten atoms.", "run_times": ["r²SCAN and HSE06 on the channel's crystal (4 atoms): 11 s on 16 vCPUs (Intel Xeon).", "melt, quench and vibrations of the glass with PET-MAD, 6 runs (132 atoms): 1,769 to 4,527 s each on 4 vCPUs (AMD EPYC, Intel Xeon).", "r²SCAN relaxation of the glass in the DFT code, 6 runs (132 atoms): 262 to 813 s each on 16 vCPUs (Intel Xeon).", "levels of the glass in the DFT code, once with HSE06 and twice with dielectric-dependent PBE0, 6 runs (132 atoms): 365 to 1,210 s each on 16 vCPUs (AMD EPYC, Intel Xeon).", "melt and quench of the insulator on the channel with PET-MAD, 10 runs (320 atoms): 1,174 to 2,878 s each on 16 vCPUs (AMD EPYC, Intel Xeon).", "r²SCAN relaxation of the stack in the DFT code, 10 runs (410 atoms): 334 to 1,357 s each on 16 vCPUs (Intel Xeon)."]}